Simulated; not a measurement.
{"series": "On surfaces of ZrF₄, Zn(C₂H₅)₂ hands one C₂H₅ to a metal atom, and leaves with one of the surface's halogen atoms", "what_changes": "the face or the site", "about": "These values are gathered from the members' own records, and the series may have further members that aren't given here. A pair of members is compared in the methods that have both. The methods disagree on it if two put it in opposite orders, each by more than any stated margin, and it's otherwise too close to tell if one is within that margin. Signs are counted likewise. A percentage is null where the mean size is within the margin. Agreement between methods doesn't show that they're right.", "quantities": [{"quantity": "the barrier from the lowest earlier minimum on the surface to the saddle, in eV", "methods_and_checks": ["A model of a step in thermal atomic layer etching. Materials and reagents are varied systematically, so this pair needn't be a known or workable etch. A star marks what is bound to the surface. Each gas is the one written molecule, though some would condense or form dimers, as those of Al and Ga do strongly. Plane-wave PAW DFT on slabs in the DFT code, with no zero-point terms. A learned potential proposed the structures, r²SCAN+rVV10 converged them, and any other method is a single point on those. This sort missed our check against the temperatures at which chlorosilanes begin to exchange Cl for F on fluoride powders, which tests only an order. Over 14 cases, the path's highest point over the free reagent in r²SCAN+rVV10 put 16 of 22 like pairs (73%) in the measured order, where the mark was 75% and chance gives 50%. No other reagent or sort of surface was tested. Si(CH₃)₄, which doesn't react, lay above SiCl₄ on 5 of the 5 fluorides that have both values, where the mark was 5 of 6. No single step's measured barrier was found. RPBE has no dispersion term, so can put a state that dispersion binds, as it does a large adsorbed molecule, far too high. The methods' agreement is therefore also counted without it. A search with twice the effort and another seed led DFT to a highest saddle or a product over 0.1 eV lower in 8 of 28 repeated cases (by up to 1.19 eV), and to another sort of outcome in 3. On bare oxides alone, it found a lower one in 4 of 7. "], "members": [{"member": "β-ZrF₄(-111)", "note": "F* + Zn(C₂H₅)₂ → C₂H₅* + ZnF(C₂H₅). Zn goes to a terminal F that isn't bonded to that Zr atom. In r²SCAN+rVV10 this path's own products lie 2.1 eV above the saddle. Its own record lists a doubt.", "r²SCAN+rVV10": 0.34, "HSE06-D3(BJ)": 0.41, "rev-vdW-DF2": 0.51, "RPBE": 0.83, "ωB97M-V": 0.46}, {"member": "β-ZrF₄(100)", "note": "F* + Zn(C₂H₅)₂ → C₂H₅* + ZnF(C₂H₅). Zn goes to a terminal F of the same Zr atom. No path was found."}, {"member": "β-ZrF₄(100) with one added ZrF₄ unit", "note": "F* + Zn(C₂H₅)₂ → C₂H₅* + ZnF(C₂H₅). Zn goes to a terminal F that isn't bonded to that Zr atom. In r²SCAN+rVV10 this path's own products lie 2.3 eV above the saddle. Its starting surface lies 0.1 eV above its lowest form. Its own record lists a doubt.", "r²SCAN+rVV10": 0.19, "HSE06-D3(BJ)": 0.31, "rev-vdW-DF2": 0.35, "RPBE": 0.53, "ωB97M-V": 0.16}], "agreement": {"margin": 0.03, "all methods but RPBE": {"on_each_member's_sign": {"agree": 2, "disagree": 0}, "on_each_pair's_order": {"agree": 1, "disagree": 0}}, "all methods": {"on_each_member's_sign": {"agree": 2, "disagree": 0}, "on_each_pair's_order": {"agree": 1, "disagree": 0}}, "HSE06-D3(BJ) against r²SCAN+rVV10": {"on_each_member's_sign": {"agree": 2, "disagree": 0}, "on_each_pair's_order": {"agree": 1, "disagree": 0}, "mean_difference": 0.095, "mean_absolute_difference_as_percent_of_the_mean_size": 35.8, "mean_absolute_difference_in_changes_between_members_as_percent_of_their_mean_size": 33.3}, "rev-vdW-DF2 against r²SCAN+rVV10": {"on_each_member's_sign": {"agree": 2, "disagree": 0}, "on_each_pair's_order": {"agree": 1, "disagree": 0}, "mean_difference": 0.165, "mean_absolute_difference_as_percent_of_the_mean_size": 62.3, "mean_absolute_difference_in_changes_between_members_as_percent_of_their_mean_size": 6.7}, "ωB97M-V against r²SCAN+rVV10": {"on_each_member's_sign": {"agree": 2, "disagree": 0}, "on_each_pair's_order": {"agree": 1, "disagree": 0}, "mean_difference": 0.045, "mean_absolute_difference_as_percent_of_the_mean_size": 28.3, "mean_absolute_difference_in_changes_between_members_as_percent_of_their_mean_size": 100.0}, "RPBE against r²SCAN+rVV10": {"on_each_member's_sign": {"agree": 2, "disagree": 0}, "on_each_pair's_order": {"agree": 1, "disagree": 0}, "mean_difference": 0.415, "mean_absolute_difference_as_percent_of_the_mean_size": 156.6, "mean_absolute_difference_in_changes_between_members_as_percent_of_their_mean_size": 100.0}}}, {"quantity": "the saddle's energy from the gas, in eV", "methods_and_checks": ["A model of a step in thermal atomic layer etching. Materials and reagents are varied systematically, so this pair needn't be a known or workable etch. A star marks what is bound to the surface. Each gas is the one written molecule, though some would condense or form dimers, as those of Al and Ga do strongly. Plane-wave PAW DFT on slabs in the DFT code, with no zero-point terms. A learned potential proposed the structures, r²SCAN+rVV10 converged them, and any other method is a single point on those. This sort missed our check against the temperatures at which chlorosilanes begin to exchange Cl for F on fluoride powders, which tests only an order. Over 14 cases, the path's highest point over the free reagent in r²SCAN+rVV10 put 16 of 22 like pairs (73%) in the measured order, where the mark was 75% and chance gives 50%. No other reagent or sort of surface was tested. Si(CH₃)₄, which doesn't react, lay above SiCl₄ on 5 of the 5 fluorides that have both values, where the mark was 5 of 6. No single step's measured barrier was found. RPBE has no dispersion term, so can put a state that dispersion binds, as it does a large adsorbed molecule, far too high. The methods' agreement is therefore also counted without it. A search with twice the effort and another seed led DFT to a highest saddle or a product over 0.1 eV lower in 8 of 28 repeated cases (by up to 1.19 eV), and to another sort of outcome in 3. On bare oxides alone, it found a lower one in 4 of 7. "], "members": [{"member": "β-ZrF₄(-111)", "note": "F* + Zn(C₂H₅)₂ → C₂H₅* + ZnF(C₂H₅). Zn goes to a terminal F that isn't bonded to that Zr atom. In r²SCAN+rVV10 this path's own products lie 2.1 eV above the saddle. Its own record lists a doubt.", "r²SCAN+rVV10": -0.3, "HSE06-D3(BJ)": -0.28, "rev-vdW-DF2": 0.05, "RPBE": 1.25, "ωB97M-V": -0.17}, {"member": "β-ZrF₄(100)", "note": "F* + Zn(C₂H₅)₂ → C₂H₅* + ZnF(C₂H₅). Zn goes to a terminal F of the same Zr atom. No path was found."}, {"member": "β-ZrF₄(100) with one added ZrF₄ unit", "note": "F* + Zn(C₂H₅)₂ → C₂H₅* + ZnF(C₂H₅). Zn goes to a terminal F that isn't bonded to that Zr atom. In r²SCAN+rVV10 this path's own products lie 2.3 eV above the saddle. Its starting surface lies 0.1 eV above its lowest form. Its own record lists a doubt.", "r²SCAN+rVV10": -0.63, "HSE06-D3(BJ)": -0.48, "rev-vdW-DF2": -0.19, "RPBE": 0.87, "ωB97M-V": -0.55}], "agreement": {"margin": 0.03, "all methods but RPBE": {"on_each_member's_sign": {"agree": 1, "disagree": 1}, "on_each_pair's_order": {"agree": 1, "disagree": 0}}, "all methods": {"on_each_member's_sign": {"agree": 0, "disagree": 2}, "on_each_pair's_order": {"agree": 1, "disagree": 0}}, "HSE06-D3(BJ) against r²SCAN+rVV10": {"on_each_member's_sign": {"agree": 2, "disagree": 0}, "on_each_pair's_order": {"agree": 1, "disagree": 0}, "mean_difference": 0.085, "mean_absolute_difference_as_percent_of_the_mean_size": 18.3, "mean_absolute_difference_in_changes_between_members_as_percent_of_their_mean_size": 39.4}, "rev-vdW-DF2 against r²SCAN+rVV10": {"on_each_member's_sign": {"agree": 1, "disagree": 1}, "on_each_pair's_order": {"agree": 1, "disagree": 0}, "mean_difference": 0.395, "mean_absolute_difference_as_percent_of_the_mean_size": 84.9, "mean_absolute_difference_in_changes_between_members_as_percent_of_their_mean_size": 27.3}, "ωB97M-V against r²SCAN+rVV10": {"on_each_member's_sign": {"agree": 2, "disagree": 0}, "on_each_pair's_order": {"agree": 1, "disagree": 0}, "mean_difference": 0.105, "mean_absolute_difference_as_percent_of_the_mean_size": 22.6, "mean_absolute_difference_in_changes_between_members_as_percent_of_their_mean_size": 15.2}, "RPBE against r²SCAN+rVV10": {"on_each_member's_sign": {"agree": 0, "disagree": 2}, "on_each_pair's_order": {"agree": 1, "disagree": 0}, "mean_difference": 1.52, "mean_absolute_difference_as_percent_of_the_mean_size": 328.0, "mean_absolute_difference_in_changes_between_members_as_percent_of_their_mean_size": 15.2}}}, {"quantity": "the adsorption energy, in eV", "methods_and_checks": ["A model of a step in thermal atomic layer etching. Materials and reagents are varied systematically, so this pair needn't be a known or workable etch. A star marks what is bound to the surface. Each gas is the one written molecule, though some would condense or form dimers, as those of Al and Ga do strongly. Plane-wave PAW DFT on slabs in the DFT code, with no zero-point terms. A learned potential proposed the structures, r²SCAN+rVV10 converged them, and any other method is a single point on those. This sort missed our check against the temperatures at which chlorosilanes begin to exchange Cl for F on fluoride powders, which tests only an order. Over 14 cases, the path's highest point over the free reagent in r²SCAN+rVV10 put 16 of 22 like pairs (73%) in the measured order, where the mark was 75% and chance gives 50%. No other reagent or sort of surface was tested. Si(CH₃)₄, which doesn't react, lay above SiCl₄ on 5 of the 5 fluorides that have both values, where the mark was 5 of 6. No single step's measured barrier was found. RPBE has no dispersion term, so can put a state that dispersion binds, as it does a large adsorbed molecule, far too high. The methods' agreement is therefore also counted without it. A search with twice the effort and another seed led DFT to a highest saddle or a product over 0.1 eV lower in 8 of 28 repeated cases (by up to 1.19 eV), and to another sort of outcome in 3. On bare oxides alone, it found a lower one in 4 of 7. "], "members": [{"member": "β-ZrF₄(-111)", "note": "F* + Zn(C₂H₅)₂ → C₂H₅* + ZnF(C₂H₅). Its own record lists a doubt.", "r²SCAN+rVV10": -0.64, "HSE06-D3(BJ)": -0.68, "rev-vdW-DF2": -0.46, "RPBE": 0.42, "ωB97M-V": -0.62}, {"member": "β-ZrF₄(100)", "note": "F* + Zn(C₂H₅)₂ → C₂H₅* + ZnF(C₂H₅). The gas is bound as an adduct, by its Zn to the surface's F.", "r²SCAN+rVV10": -0.82, "HSE06-D3(BJ)": -0.71, "rev-vdW-DF2": -0.49, "RPBE": 0.52, "ωB97M-V": -0.74}, {"member": "β-ZrF₄(100) with one added ZrF₄ unit", "note": "F* + Zn(C₂H₅)₂ → C₂H₅* + ZnF(C₂H₅). Its starting surface lies 0.1 eV above its lowest form. Its own record lists a doubt.", "r²SCAN+rVV10": -0.82, "HSE06-D3(BJ)": -0.79, "rev-vdW-DF2": -0.54, "RPBE": 0.34, "ωB97M-V": -0.72}], "agreement": {"margin": 0.03, "all methods but RPBE": {"on_each_member's_sign": {"agree": 3, "disagree": 0}, "on_each_pair's_order": {"agree": 1, "disagree": 0, "too_close_to_tell": 2}}, "all methods": {"on_each_member's_sign": {"agree": 0, "disagree": 3}, "on_each_pair's_order": {"agree": 1, "disagree": 1, "too_close_to_tell": 1}}, "HSE06-D3(BJ) against r²SCAN+rVV10": {"on_each_member's_sign": {"agree": 3, "disagree": 0}, "on_each_pair's_order": {"agree": 1, "disagree": 0, "too_close_to_tell": 2}, "mean_difference": 0.0333, "mean_absolute_difference_as_percent_of_the_mean_size": 7.9, "mean_absolute_difference_in_changes_between_members_as_percent_of_their_mean_size": 83.3}, "rev-vdW-DF2 against r²SCAN+rVV10": {"on_each_member's_sign": {"agree": 3, "disagree": 0}, "on_each_pair's_order": {"agree": 1, "disagree": 0, "too_close_to_tell": 2}, "mean_difference": 0.263, "mean_absolute_difference_as_percent_of_the_mean_size": 34.6, "mean_absolute_difference_in_changes_between_members_as_percent_of_their_mean_size": 83.3}, "ωB97M-V against r²SCAN+rVV10": {"on_each_member's_sign": {"agree": 3, "disagree": 0}, "on_each_pair's_order": {"agree": 2, "disagree": 0, "too_close_to_tell": 1}, "mean_difference": 0.0667, "mean_absolute_difference_as_percent_of_the_mean_size": 8.8, "mean_absolute_difference_in_changes_between_members_as_percent_of_their_mean_size": 44.4}, "RPBE against r²SCAN+rVV10": {"on_each_member's_sign": {"agree": 0, "disagree": 3}, "on_each_pair's_order": {"agree": 1, "disagree": 1, "too_close_to_tell": 1}, "mean_difference": 1.19, "mean_absolute_difference_as_percent_of_the_mean_size": 156.1, "mean_absolute_difference_in_changes_between_members_as_percent_of_their_mean_size": 155.6}}}, {"quantity": "the reaction energy, in eV", "methods_and_checks": ["A model of a step in thermal atomic layer etching. Materials and reagents are varied systematically, so this pair needn't be a known or workable etch. A star marks what is bound to the surface. Each gas is the one written molecule, though some would condense or form dimers, as those of Al and Ga do strongly. Plane-wave PAW DFT on slabs in the DFT code, with no zero-point terms. A learned potential proposed the structures, r²SCAN+rVV10 converged them, and any other method is a single point on those. This sort missed our check against the temperatures at which chlorosilanes begin to exchange Cl for F on fluoride powders, which tests only an order. Over 14 cases, the path's highest point over the free reagent in r²SCAN+rVV10 put 16 of 22 like pairs (73%) in the measured order, where the mark was 75% and chance gives 50%. No other reagent or sort of surface was tested. Si(CH₃)₄, which doesn't react, lay above SiCl₄ on 5 of the 5 fluorides that have both values, where the mark was 5 of 6. No single step's measured barrier was found. RPBE has no dispersion term, so can put a state that dispersion binds, as it does a large adsorbed molecule, far too high. The methods' agreement is therefore also counted without it. A search with twice the effort and another seed led DFT to a highest saddle or a product over 0.1 eV lower in 8 of 28 repeated cases (by up to 1.19 eV), and to another sort of outcome in 3. On bare oxides alone, it found a lower one in 4 of 7. "], "members": [{"member": "β-ZrF₄(-111)", "note": "F* + Zn(C₂H₅)₂ → C₂H₅* + ZnF(C₂H₅). The surface after is in the lowest form that was found with the ligand on that atom, and not the path's own. Its own record lists a doubt.", "r²SCAN+rVV10": 1.04, "rev-vdW-DF2": 1.09, "RPBE": 1.35, "HSE06-D3(BJ)": 1.06, "ωB97M-V": 1.09}, {"member": "β-ZrF₄(100)", "note": "F* + Zn(C₂H₅)₂ → C₂H₅* + ZnF(C₂H₅).", "r²SCAN+rVV10": 0.8, "HSE06-D3(BJ)": 0.79, "rev-vdW-DF2": 0.88, "RPBE": 1.3, "ωB97M-V": 0.83}, {"member": "β-ZrF₄(100) with one added ZrF₄ unit", "note": "F* + Zn(C₂H₅)₂ → C₂H₅* + ZnF(C₂H₅). The surfaces before and after are each in the lowest form that was found with the ligand on that atom, and not the path's own. Any moves count from a rebuilt surface, 0.06 eV below the prepared one in r²SCAN+rVV10, in which the Zr atom has 6 F as neighbours. r²SCAN+rVV10 chose those forms, and in rev-vdW-DF2, RPBE and HSE06-D3(BJ) the path's own starting surface is lower. Its own record lists a doubt.", "r²SCAN+rVV10": 0.83, "rev-vdW-DF2": 0.68, "RPBE": 0.37, "HSE06-D3(BJ)": 0.64, "ωB97M-V": 0.9}], "agreement": {"margin": 0.03, "all methods but RPBE": {"on_each_member's_sign": {"agree": 3, "disagree": 0}, "on_each_pair's_order": {"agree": 2, "disagree": 1}}, "all methods": {"on_each_member's_sign": {"agree": 3, "disagree": 0}, "on_each_pair's_order": {"agree": 2, "disagree": 1}}, "rev-vdW-DF2 against r²SCAN+rVV10": {"on_each_member's_sign": {"agree": 3, "disagree": 0}, "on_each_pair's_order": {"agree": 2, "disagree": 0, "too_close_to_tell": 1}, "mean_difference": -0.00667, "mean_absolute_difference_as_percent_of_the_mean_size": 10.5, "mean_absolute_difference_in_changes_between_members_as_percent_of_their_mean_size": 95.8}, "HSE06-D3(BJ) against r²SCAN+rVV10": {"on_each_member's_sign": {"agree": 3, "disagree": 0}, "on_each_pair's_order": {"agree": 2, "disagree": 0, "too_close_to_tell": 1}, "mean_difference": -0.06, "mean_absolute_difference_as_percent_of_the_mean_size": 8.2, "mean_absolute_difference_in_changes_between_members_as_percent_of_their_mean_size": 87.5}, "ωB97M-V against r²SCAN+rVV10": {"on_each_member's_sign": {"agree": 3, "disagree": 0}, "on_each_pair's_order": {"agree": 2, "disagree": 0, "too_close_to_tell": 1}, "mean_difference": 0.05, "mean_absolute_difference_as_percent_of_the_mean_size": 5.6, "mean_absolute_difference_in_changes_between_members_as_percent_of_their_mean_size": 16.7}, "RPBE against r²SCAN+rVV10": {"on_each_member's_sign": {"agree": 3, "disagree": 0}, "on_each_pair's_order": {"agree": 2, "disagree": 0, "too_close_to_tell": 1}, "mean_difference": 0.117, "mean_absolute_difference_as_percent_of_the_mean_size": 47.6, "mean_absolute_difference_in_changes_between_members_as_percent_of_their_mean_size": 400.0}}}]}